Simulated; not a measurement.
{"formula": "ScWCr", "space_group": "Imma", "property": "a calculation that gave no result", "of": {"calculation": "magnetocrystalline anisotropy", "settings": {"functional": "r2SCAN", "self-consistent": false}}, "method": {"name": "magnetocrystalline anisotropy, for the crystal as relaxed in r²SCAN", "program": "dft"}, "notes": ["The remaining notes are on the crystal's structure and ground state.", "r²SCAN puts the magnetic metals Cr, Fe and Co too low in energy beside many of their compounds, so one that has been made can seem unstable, most of all where that element is among its competing phases.", "r²SCAN can give a metal moments that are too large, or that the real one lacks, and can choose the wrong order.", "r²SCAN's large moments on Cr made several metals' volumes over 5% too large in our tests."], "structure": {"cell": {"a": 5.3, "b": 5.217, "c": 7.541}, "sites": [["Sc", "4e", 0, 0.25, 0.627], ["W", "4a", 0, 0, 0], ["Cr", "4c", 0.25, 0.25, 0.25]], "relaxed_in": "r²SCAN", "starting_structure": "a calculated one from the Alexandria database"}, "ground_state": {"method": "r²SCAN", "program": "dft", "energy_above_hull_meV_per_atom": 185, "magnetic_order": "antiferromagnetic"}, "notes_on_the_results": {"notes": ["The anisotropy is not settled, since the finest k-mesh gives K = 0.20 MJ/m³, but only to within about 0.46. Spin–orbit coupling is added to the collinear state by second variation. In r²SCAN the spin moments within atomic spheres are Cr ±2.51 μB. The finest k-mesh has 6,615 points, with 120 empty bands and a smearing of 0.1 eV."]}, "run_times": {"this_calculation": ["r²SCAN single point with force-theorem magnetic anisotropy, 3 runs (12 atoms, 245 k-points, spin-polarised): from 32 s to 9.4 min (6,615-point k-mesh for the non-self-consistent bands) on 16 vCPUs, summing to 15 min.", "pymatgen, Ewald sums of magnetic dipoles: 1 s on 4 vCPUs (AMD EPYC).", "Together these used 4.0 vCPU-hours."]}}